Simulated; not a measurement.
{"formula": "FeWO4", "space_group": "P2/c", "property": "relaxed structure and ground state", "method": {"name": "PBE+D3", "program": "dft", "in_general": "The crystal is relaxed with density functional theory in a plane-wave PAW code, using PBE+D3, with spin. That is PBE, a GGA functional, with the D3(BJ) correction for dispersion forces. DFT starts from a learned potential's guess (PET-MAD or PET-OMat) where that lies near the starting structure, and from the starting structure too where the guess goes far. A few collinear magnetic orders are tried wherever a moment survives, and the relaxation keeps the starting symmetry unless such an order lowers it. All this is at 0 K, for perfectly ordered crystals, without zero-point energy, spin–orbit coupling or a Hubbard U.", "caveats": ["The ground state's runs didn't search the filling of the open d or f shell, so a state of lower energy, perhaps with a gap, may have been missed."]}, "caution": "Some of these results are doubtful; see the notes after them.", "structure": {"cell": {"a": 4.706, "b": 5.722, "c": 4.971, "beta": 89.26}, "sites": [["Fe", "2e", 0, 0.1558, 0.25], ["W", "2f", 0.5, 0.6748, 0.25], ["O", "4g", 0.2449, 0.1272, 0.6026], ["O", "4g", 0.2811, 0.3895, 0.0718]], "relaxed_in": "PBE+D3", "starting_structure": "a measured one from the Crystallography Open Database", "before_relaxation": {"space_group": "P2/c", "cell": {"a": 4.73, "b": 5.703, "c": 4.952, "beta": 90}, "sites": [["Fe", "2e", 0, 0.1744, 0.25], ["W", "2f", 0.5, 0.6799, 0.25], ["O", "4g", 0.2462, 0.1256, 0.6096], ["O", "4g", 0.2841, 0.395, 0.066]]}}, "values": {"volume_Å3_per_atom": 11.15, "density_g_per_cm3": 7.53, "formation_energy_eV_per_atom": -1.807, "band_gap_eV": 0.07, "least_direct_gap_eV": 0.07, "magnetic_order": "antiferromagnetic", "net_spin_moment_μB_per_formula_unit": 0.0, "largest_atomic_spin_moment_μB": 3.3}, "measured": ["Measured at an unlisted temperature: a = 4.730 Å, b = 5.703 Å, c = 4.952 Å and β = 90.00° (Zeitschrift für Kristallographie 124, 192, 1967; COD 9008124). The relaxed volume is 0.2% larger. In the measured cell, the relaxed fractional coordinates put every atom within 0.11 Å of its measured place."], "notes_on_the_results": {"notes": ["Relaxed FeWO₄: space group P2/c, 12 atoms in the primitive cell, 11.15 Å³ per atom, 7.53 g/cm³", "Neighbours: Fe has 6 O (2 at 2.07, 2 at 2.11 and 2 at 2.12 Å) [FeO₆ octahedron, angles 80 to 100°]. W has 6 O (2 at 1.81, 2 at 1.93 and 2 at 2.13 Å) [WO₆ octahedron, uneven bonds, angles 76 to 103°]. O1 has 1 W at 1.81 Å and 2 Fe at 2.11 and 2.12 Å. O2 has 2 W at 1.93 and 2.13 Å and 1 Fe at 2.07 Å. The shortest Fe–Fe distance is 3.06 Å, W–W 3.19 Å and Fe–W 3.54 Å.", "Formation energy: −1.807 eV per atom, from ferromagnetic bcc Fe (space group Im-3m), bcc W (space group Im-3m) and O₂ molecules.", "D3's coefficients for Fe aren't steady in this crystal. As its lengths go from 85% to 102%, their change moves D3's energy by 54 meV per atom, by the program s-dftd3. In our tests of HSE06+D3, crystals in which it moved by over 8 meV per atom typically came out 2% larger in volume than in r²SCAN+rVV10, and others 3% smaller. So this cell and its energy may be false.", "Magnetism: antiferromagnetic, with no net moment. Spins are parallel out to 4.66 Å, and opposed in all of the Fe–Fe pairs at 4.71 Å and in none at 4.97 Å. The spins form alternating (100) layers, 4.7 Å apart. The moments within atomic spheres, whose radii are about 0.4 of each atom's shortest bond and so grow with it, are Fe ±3.30, O1 ±0.05 μB.", "This is the lowest state found from 13 collinear starts. On the structure relaxed from parallel spins, rougher runs with fewer k-points give the states these energies in meV per Fe, by the share of Fe–Fe pairs that are opposed: this order (none at 3.08 Å, none at 4.63 Å and all at 4.70 Å), −12.3; none at 3.08 Å, all at 4.63 Å and all at 4.70 Å, −5.6; none at 3.08 Å, all at 4.63 Å and none at 4.70 Å, −4.7; parallel, 0; all at 3.08 Å, all at 4.63 Å and none at 4.70 Å, +66. With each relaxed and with the full k-points, this state lies 13.5 meV per Fe below parallel spins. The list leaves out further states, from +29 up.", "Band gap (PBE+D3): 0.07 eV, direct. That is in the zone of the magnetic cell, which is twice as large as the crystal's primitive cell and folds its bands."], "on_the_method": {"caveats": ["D3's coefficients for Fe aren't steady in this crystal. As its lengths go from 85% to 102%, their change moves D3's energy by 54 meV per atom, by the program s-dftd3. In our tests of HSE06+D3, crystals in which it moved by over 8 meV per atom typically came out 2% larger in volume than in r²SCAN+rVV10, and others 3% smaller. So this cell and its energy may be false.", "D3's coefficients change steeply with this crystal's size, which may have given it a false cell, energy, modulus or magnetic order."]}}, "run_times": {"this_calculation": ["PBE+D3 single point, 14 runs: from 7 s (12 atoms, 150 k-points, light settings) to 1.7 min (12 atoms, 150 k-points, spin-polarised, light settings) on 4 vCPUs (Intel Xeon), summing to 7.0 min.", "PBE+D3 single point, 8 runs (spin-polarised): from 6 s (24 atoms, 75 k-points, light settings) to 70 s (12 atoms, 660 k-points) on 16 vCPUs, summing to 3.6 min.", "PBE+D3 relaxation, 5 runs: from 7 s (12 atoms, 336 k-points, 2 steps) to 6.3 min (12 atoms, 300 k-points, spin-polarised, 33 steps) on 16 vCPUs, summing to 15 min.", "PBE+D3 single point with band energies, 2 runs (24 atoms, 336 k-points, spin-polarised): 29 s (bands at 33 k-points) and 53 s (bands at 245 k-points) on 16 vCPUs.", "s-dftd3, D3 dispersion energies at several volumes (12 atoms): 1 s on 4 vCPUs (Intel Xeon).", "Together these used 5.7 vCPU-hours."]}}